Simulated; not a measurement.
{"fragment": "SiH2CH3", "formula": "SiCH5", "face": "CoSi₂(111)", "about": "Part of a network of reactions for the thermal atomic layer deposition of CoSi2 on itself. The slab was cut from the crystal at rev-vdW-DF2's lattice (a = 5.349 Å), and is 10.7 Å thick, with its lowest 50% of atoms held and Si outermost. In rev-vdW-DF2 it had the lowest surface energy of 18 endings of 9 low-index faces that aren't polar, each in its smallest cell, at chemical potentials midway between those of the film's equilibria with its two neighbouring solids. In rev-vdW-DF2's tests of this slab with Cl, CO and an adatom, a finer k-mesh than the energies' moved an energy of adsorption by up to 0.02 eV (1.6%), a wider cell (where the site was the same) by 0.01 eV (1.2%), and more held layers by 0.09 eV (7.5%), where the percentages are of those energies' mean size.", "method": "Plane-wave PAW DFT. rev-vdW-DF2 made the structures and vibrations, from starts that learned potentials proposed, and r²SCAN+rVV10, optB88-vdW and RPBE are single points on those structures. optB88-vdW is close kin to rev-vdW-DF2, so their agreement shows little, and RPBE has no dispersion, so it binds large fragments too weakly. A star marks what is adsorbed. Each fragment is alone in its cell on a clean face, where a film that grows is crowded and rough. Energies are electronic, with no zero-point energy unless they say so. The slab is Co36Si72, with its lowest 54 atoms held, in a cell of 1.12 nm² by 27.5 Å, with a dipole correction. Its k-mesh is 2×2 shifted for structures and 3×3 shifted for energies, which are extrapolated from a Gaussian smearing of 0.2 eV. Each energy had a search for lower electronic states. rev-vdW-DF2's also tested for a magnet, and the other methods have spin only where it found one. Free molecules and solids were relaxed in rev-vdW-DF2 too, in cells and meshes of their own, and each method has one cutoff for them and the slab. Atoms count as bonded within 1.22 times the sum of their covalent radii plus 0.1 Å, and hollows of different stacking aren't told apart. Wavenumbers are with the slab held still, so by the reduced mass the stretch of a bond to one of its atoms is too low, by up to about half where that atom is much the lighter.", "search": "The learned potential PET-MAD relaxed 40 starts, which were made by docking it at random sites. It then tried 16 changes to the lowest. Another learned potential relaxed 96 more starts. DFT relaxed 4 of the proposed structures.", "known_errors": ["Against 9 binding energies of H, O and small molecules on Ru, Rh and Ir, derived from measurements, the mean absolute error was 0.33 eV (29% of the mean size) in rev-vdW-DF2, 0.49 (43%) in r²SCAN+rVV10, 0.33 (29%) in optB88-vdW and 0.29 (25%) in RPBE. In rev-vdW-DF2, all of them were too strong. RPBE's error is mostly that of NH₃ and two alkanes, which it binds too weakly or not at all. In rev-vdW-DF2, 7 differences between them of over 0.2 eV (0.61 on average) were 25% off, and 100% had the right sign. So rev-vdW-DF2 missed our pass mark (0.2 eV and 25%, with differences under 50% off and 85% right in sign). Trends between faces are barely tested. No measured case had a halogen, a precursor or a large ligand, or was on Mo or a compound.", "A random 75 early fragments were searched again, about three times as hard and from another seed. In rev-vdW-DF2 that found a state over 0.1 eV lower (3% of a mean formation energy) in 6 of them, by at most 0.8 eV. The larger ones among them had had about 50 to 65 starts on PET-MAD, where later ones have 112."], "formation_energy_eV": {"reaction": "CH4(g) + SiH4(g) → SiH2CH3* + 1.5 H2(g)", "rev-vdW-DF2": -0.63, "r²SCAN+rVV10": -0.75, "optB88-vdW": -0.58, "RPBE": 0.01, "range": "0.76 eV, 154% of their mean size (0.17 eV without RPBE)", "signs": "too near zero to tell"}, "in_rev-vdW-DF2": {"bonded": "Si to 1 Co and 1 Si", "bonds_to_the_slab_Å": {"Si5–Co(s)": [2.41], "Si5–Si(s)": [2.87]}, "own_bonds_Å": {"C1–H2": 1.1, "C1–H3": 1.1, "C1–H4": 1.1, "C1–Si5": 1.9, "Si5–H6": 1.51, "Si5–H7": 1.51}, "bader_charge_e": 0.06, "bader_charges_e": {"C1": -0.69, "H2": 0.01, "H3": 0.01, "H4": 0.02, "Si5": 2.01, "H6": -0.65, "H7": -0.65}, "work_function_eV": {"clean": 5.15, "with_it": 5.05}, "d_band_centre_of_the_bonded_atoms_when_clean_eV": -1.26, "largest_move_of_a_slab_atom_Å": 0.15, "wavenumbers_cm-1": "48 81 82 137 168 234 421 630 650 675 850 866 881 1228 1395 1403 2054 2056 2940 3017 3023", "poses_and_their_eV_above_it_on_the_structures_mesh": [["Si to 1 Co and 1 Si", 0.0], ["Si to 1 Co and 2 Si; H to 1 Si", 0.03], ["Si to 1 Si", 0.28]], "structure_Å": "C1 0.00 0.00 2.88; H2 0.99 -0.43 2.66; H3 0.05 1.08 2.71; H4 -0.21 -0.17 3.95; Si5 -1.39 -0.82 1.88; H6 -2.67 -0.19 2.35; H7 -1.45 -2.25 2.36; Co(s) -1.30 -0.79 -0.53; Si(s) -3.24 -1.90 -0.02"}, "run_times": ["a search for a fragment's poses with the learned potential PET-MAD (115 atoms): 251 s on 16 vCPUs (AMD EPYC).", "relaxations with a learned potential, and not DFT (115 atoms): 15 s on one shared H100.", "rev-vdW-DF2 relaxation of a slab, 5 runs (108 to 115 atoms): 32 to 216 s each on 16 vCPUs (AMD EPYC).", "rev-vdW-DF2 single point on a slab, with a search for lower electronic states, 4 runs (108 to 115 atoms): 19 to 460 s each on 16 vCPUs (AMD EPYC).", "r²SCAN+rVV10 single point on a slab, with a search for lower electronic states, 2 runs (108 to 115 atoms): 115 to 277 s each on 16 vCPUs (AMD EPYC).", "optB88-vdW single point on a slab, with a search for lower electronic states, 2 runs (108 to 115 atoms): 45 to 76 s each on 16 vCPUs (AMD EPYC).", "RPBE single point on a slab, with a search for lower electronic states, 2 runs (108 to 115 atoms): 34 to 57 s each on 16 vCPUs (AMD EPYC).", "rev-vdW-DF2 force constants of an adsorbate by finite differences in the DFT code, 2 runs (115 atoms): 404 to 555 s each on 16 vCPUs (AMD EPYC)."]}